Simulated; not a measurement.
{"material": "Pmmn Ag₃Sn(100) on Pnma CoB(001)", "family": "joints between two conductors", "design": {"substrate": "CoB", "film": "Ag3Sn", "fit": 1}, "method": "One abrupt interface between two stoichiometric slabs in vacuum, at 0 K, with the film strained to the substrate. Indices are on the axes of each space group's standard setting. Each crystal was relaxed beforehand in r²SCAN+rVV10 in VASP. The learned potential PET-MAD ranked its faces and endings, and with D3 chose the arrangement, and but for magnetic metals and some other magnets set the film's thinning and inner displacements and each slab's far face, which DFT holds as they are. r²SCAN+rVV10 in our DFT code (PAW, 480 eV, dipole correction) relaxed up to 6 Å on each side of the interface, and the same atoms of each slab alone, for up to three pairs of endings. The values are those of the pair with the highest work of separation less the cost of its two cuts, which is the potential's less what the bare slabs gain in DFT.", "check_against_measurements": {"summary": "The works were compared with published values for 30 pairs. The 6 pairs of solid elements, whose values rest on estimated surface energies, were 0.27 J/m² off (root mean square), but the 24 of a metal on a carbide, nitride or boride, mostly measured as liquid drops and then raised by 28% (the median by which the solid metals' calculated surface energies exceed their liquids' measured surface tensions), were 1.3 J/m² too high on average, and their differences hardly beat predicting none (1.15 against 1.26 J/m²). The work functions of 41 faces, nearly all of elements, were 0.31 eV off, and 0.11 eV too low on average. Works between other compounds, and the distance, are unchecked. About a fifth of the library was added after this comparison: most of its magnets, ordered alloys and semimetals, every crystal of over 24 atoms, and those with Pr, Nd or a noble gas.", "properties": {"work of separation": {"bar": "missed, with an error in a change of 1.18 J/m², against a bar of 0.45 and 1.44 for predicting no change", "least_change_taken_as_resolved": "1.45 J/m²"}, "contact potential": {"bar": "missed, with an error in a change of 0.41 eV, against a bar of 0.30 and 0.82 for predicting no change", "least_change_taken_as_resolved": "0.45 eV"}}}, "warnings": ["Nothing tests how far the two crystals would react in time, or whether this interface could be grown. Other faces, endings or oxygen contents can give very different values."], "substrate": {"formula": "CoB", "space_group": "Pnma", "lattice_lengths_A": [5.106, 3.041, 3.88], "face": "(001)", "cells_in_the_ending": 1, "outer_planes_before_relaxing": "CoB, CoB at 1.0 Å, CoB at 1.9 Å, CoB at 2.9 Å", "on_the_relaxed_bare_face": "each element's outermost atom lies at a depth of 0.0 Å for B and 0.0 Å for Co", "bare_work_function_eV": 4.92}, "film": {"formula": "Ag3Sn", "space_group": "Pmmn", "lattice_lengths_A": [4.764, 6.022, 5.165], "face": "(100)", "cells_in_the_ending": 1, "outer_planes_before_relaxing": "Ag₃Sn, Ag₃Sn at 2.4 Å", "on_the_relaxed_bare_face": "each element's outermost atom lies at a depth of 0.0 Å for Sn and 0.1 Å for Ag", "note": "The lattice lengths are the unstrained crystal's, and the bare levels the strained film's.", "bare_work_function_eV": 4.57}, "fit": "1 cell of Ag₃Sn(100) on 2 of CoB(001), with [001] along [100], in 31.1 Å² and 68 atoms; the film is strained by +1.0% and −1.1% in the plane and +0.3% along its normal", "values": {"work_of_separation_J_per_m2": 2.72, "shortest_distance_across_A": 2.49, "contact_potential_eV": -0.35}, "standard_errors": {"contact_potential_eV": 0.17, "shortest_distance_across_A": 0.01}, "definitions": {"work_of_separation_J_per_m2": "The energy to part the interface into two relaxed slabs, with the film still strained.", "shortest_distance_across_A": "The shortest distance between an atom of the substrate and one of the film.", "contact_potential_eV": "The film's work function less the substrate's, on the bare faces that join.", "standard_errors": "Rough allowances for tied endings, a field in a slab, charge in r²SCAN's bands or a semimetal's gap on the k-mesh. They aren't statistical, and leave out the method's own error."}, "search": ["the learned potential PET-MAD, with D3's dispersion, relaxed 32 placings of 2 pairs of endings, and has a work of separation of 2.82 J/m² for this one", "CoB ends, before relaxing and in one cell of its face, in CoB, CoB at 1.0 Å, CoB at 1.9 Å, CoB at 2.9 Å", "Ag₃Sn ends, before relaxing and in one cell of its face, in Ag₃Sn, Ag₃Sn at 2.4 Å"], "other_endings": ["in the same DFT with CoB ending in another arrangement of the same planes, which ranks 0.11 J/m² behind: contact potential −0.69 eV and work of separation 2.72 J/m², with a bare work function of 5.27 eV for CoB and Ag–B nearest across (its joined cell's furthest atom, of Ag, moved 0.34 Å)", "another pair of endings ties with the first, in this ranking or in the potential's alone, so its values could have come first"], "bonding": "shortest distance across 2.49 Å (Ag–B, the film's atom first); contacts within 1.17 times their covalent radii and 0.7 Å of both atoms' shortest: Ag–B 16.1 per nm² at 2.49–2.66 Å, Sn–Co 6.4 per nm² at 2.55 Å, Ag–Co 19.3 per nm² at 2.67–2.75 Å", "structure": {"cell_A": [[0.0, 5.106, 0.0], [-6.082, 0.0, 0.0], [0.0, 0.0, 35.84]], "symbols": "B Co Co B B Co Co B B Co Co B B Co Co B B Co Co B B Co Co B B Co Co B B Co Co B B Co Co B B Co Co B B Co Co B B Co Co B Ag Ag Ag Sn Ag Ag Ag Sn Ag Ag Ag Sn Ag Ag Ag Sn Ag Ag Ag Sn", "substrate_atoms": 48, "positions_from_the_learned_potential_A": [[-2.28, 2.39, 6.88], [-0.76, 1.04, 6.87], [-0.76, 3.43, 7.63], [-2.28, 4.9, 7.64], [-0.76, 0.13, 8.64], [-2.28, 1.62, 8.72], [-2.28, 4.19, 9.63], [-0.76, 2.73, 9.63], [-2.28, 2.38, 10.6], [-0.76, 0.91, 10.6], [-0.76, 3.46, 11.55], [-2.28, 4.94, 11.56], [-0.76, 0.17, 12.53], [-2.28, 1.65, 12.54], [-2.29, 4.2, 13.49], [-0.76, 2.73, 13.49], [-2.29, 2.38, 14.45], [-0.76, 0.93, 14.46], [-0.76, 3.47, 15.36], [-2.27, 4.96, 15.45], [-0.76, 0.27, 16.39], [-2.39, 1.65, 16.45], [-2.15, 4.09, 17.27], [-0.76, 2.55, 17.16], [-5.32, 2.39, 6.88], [-3.8, 1.04, 6.87], [-3.8, 3.43, 7.63], [-5.32, 4.9, 7.64], [-3.8, 0.13, 8.64], [-5.32, 1.62, 8.72], [-5.32, 4.19, 9.63], [-3.8, 2.73, 9.63], [-5.32, 2.38, 10.6], [-3.8, 0.91, 10.6], [-3.8, 3.46, 11.55], [-5.32, 4.94, 11.56], [-3.8, 0.17, 12.53], [-5.32, 1.65, 12.54], [-5.32, 4.2, 13.49], [-3.8, 2.72, 13.49], [-5.31, 2.38, 14.45], [-3.8, 0.9, 14.45], [-3.8, 3.48, 15.41], [-5.33, 4.97, 15.45], [-3.8, 0.13, 16.42], [-5.22, 1.65, 16.45], [-5.45, 4.08, 17.27], [-3.8, 2.88, 17.33], [-3.8, 4.64, 28.72], [-2.25, 2.12, 28.71], [-5.35, 2.12, 28.71], [-0.76, 4.64, 28.97], [-0.75, 1.28, 26.36], [-2.23, 3.86, 26.37], [-5.37, 3.86, 26.37], [-3.8, 1.34, 26.36], [-3.79, 4.66, 23.96], [-2.28, 2.14, 23.96], [-5.31, 2.15, 23.96], [-0.76, 4.67, 23.96], [-0.76, 1.39, 21.57], [-2.27, 3.84, 21.59], [-5.32, 3.84, 21.59], [-3.8, 1.33, 21.57], [-3.8, 4.71, 19.26], [-2.31, 2.14, 19.14], [-5.3, 2.14, 19.13], [-0.76, 4.8, 19.29]], "relaxed_positions_A": [[-2.28, 2.39, 6.88], [-0.76, 1.04, 6.87], [-0.76, 3.43, 7.63], [-2.28, 4.9, 7.64], [-0.76, 0.13, 8.64], [-2.28, 1.62, 8.72], [-2.28, 4.19, 9.63], [-0.76, 2.73, 9.63], [-2.28, 2.38, 10.6], [-0.76, 0.91, 10.6], [-0.76, 3.46, 11.55], [-2.28, 4.94, 11.56], [-0.76, 0.17, 12.53], [-2.28, 1.65, 12.54], [-2.29, 4.21, 13.48], [-0.76, 2.72, 13.49], [-2.3, 2.38, 14.47], [-0.76, 0.92, 14.49], [-0.76, 3.46, 15.36], [-2.27, 4.97, 15.45], [-0.76, 0.3, 16.43], [-2.4, 1.66, 16.48], [-2.13, 4.11, 17.28], [-0.76, 2.53, 17.14], [-5.32, 2.39, 6.88], [-3.8, 1.04, 6.87], [-3.8, 3.43, 7.63], [-5.32, 4.9, 7.64], [-3.8, 0.13, 8.64], [-5.32, 1.62, 8.72], [-5.32, 4.19, 9.63], [-3.8, 2.73, 9.63], [-5.32, 2.38, 10.6], [-3.8, 0.91, 10.6], [-3.8, 3.46, 11.55], [-5.32, 4.94, 11.56], [-3.8, 0.17, 12.53], [-5.32, 1.65, 12.54], [-5.32, 4.21, 13.48], [-3.8, 2.71, 13.49], [-5.31, 2.38, 14.47], [-3.8, 0.89, 14.48], [-3.8, 3.48, 15.41], [-5.33, 4.97, 15.45], [-3.8, 0.1, 16.47], [-5.21, 1.66, 16.48], [-5.47, 4.11, 17.28], [-3.8, 2.91, 17.33], [-3.8, 4.63, 28.77], [-2.25, 2.11, 28.76], [-5.35, 2.11, 28.76], [-0.76, 4.63, 29.03], [-0.76, 1.27, 26.41], [-2.23, 3.85, 26.43], [-5.37, 3.85, 26.42], [-3.8, 1.32, 26.41], [-3.79, 4.65, 24.01], [-2.29, 2.13, 24.01], [-5.32, 2.14, 24.01], [-0.76, 4.65, 24.01], [-0.76, 1.38, 21.61], [-2.27, 3.84, 21.63], [-5.33, 3.84, 21.63], [-3.8, 1.35, 21.61], [-3.8, 4.72, 19.28], [-2.3, 2.16, 19.18], [-5.3, 2.16, 19.18], [-0.76, 4.82, 19.31]], "largest_force_eV_per_A": 0.023}, "run_times": ["structure search with the learned potential PET-MAD and D3 (68 atoms): 95 s on 16 vCPUs (Intel Xeon).", "r²SCAN+rVV10 relaxation of a slab in our DFT code, 5 runs (20 to 68 atoms): 68 to 238 s each on 16 vCPUs (Intel Xeon).", "r²SCAN+rVV10 single point of a slab in our DFT code, 5 runs (20 to 68 atoms): 33 to 204 s each on 16 vCPUs (Intel Xeon)."]}